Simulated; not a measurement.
{"subject": "Diffusion of one Pt adatom on Zr(0001)", "series": ["Adatoms on Zr(0001), in which the adatom changes", "Pt adatoms on metals' close-packed faces, in which the substrate's metal changes"], "substrate": "The cell has Zr₆₄ and one adatom, in 12.74 × 12.74 Å at 60°, and is 22.8 Å high. It was cut from the hcp crystal (a = 3.185 Å in PBEsol, and r²SCAN+rVV10's c/a of 1.589), with close-packed rows along x, and its lowest 32 atoms are held. The clean slab was relaxed in each semilocal method, also from one random shake, which found nothing lower by over 0.02 eV. No other reconstruction was tried, whatever the real face does.", "method": {"PBEsol": "Plane-wave PAW in the DFT code, with a cutoff of 420 eV (the middle of a smooth one), 3 × 3 k-points centred on Γ, Gaussian smearing of 0.15 eV extrapolated to zero, and a dipole correction. Sites and saddles were run without spin, unless a test of each found a lower magnetic state. Each site and saddle is converged to 0.03 eV/Å on DFT's own forces, and each saddle's DFT curvature along its path is negative or nearly zero, unless a doubt says otherwise. Forces had an SCF tolerance of 1e-6 eV an atom, which is looser than the default. Each energy had the default, and the program's search for lower electronic states. In a magnetic slab that search keeps the order of the slab's moments.", "r²SCAN+rVV10": "Converged in the same way at its own lattice constant (+1.5%), with a cutoff of 570 eV. Its points began at PBEsol's, and it had no search of its own for other sites or paths.", "RPBE": "Converged in the same way at its own lattice constant (+2.4%), with a cutoff of 420 eV. Its points began at PBEsol's, and it had no search of its own for other sites or paths.", "search": "The learned potential PET-MAD-S v1.6.0 and then PET-OMAD-S v1.0.0, corrected to this case's 13 PBEsol points, proposed the structures. From 6 unlike places it found 1 site and traced 1 path between sites, and 1 exchange with one surface atom, of which DFT followed the lowest if it came within about 0.6 eV of the hops. Every energy here is DFT's, but which sites a saddle joins, and the stability of each point in other directions, rest on that corrected potential. An exchange that DFT didn't follow can still end far below the adatom's lowest site.", "left_out": "The energies have no zero-point or thermal part, and no spin–orbit coupling. The cell is neutral, and the surface has no defects but those named."}, "known_errors": ["Against 87 measured barriers on flat faces, mostly of metals, r²SCAN+rVV10's median error is 26% (0.08 eV), more often too high than too low, which misses our mark of 20%. Between cases that share an adatom or a substrate and differ by over 0.1 eV, it has the right order in 169 of 186 pairs, with a mean error of 47% of the mean difference. The measurements have errors too, and those of different laboratories sometimes differ severalfold. On the 67 that all three have, the median errors are 25% in r²SCAN+rVV10, 26% in PBEsol and 19% in RPBE.", "Against 26 measured adsorption energies of metal atoms, nearly all on metals, r²SCAN+rVV10's median error is 26% (0.53 eV; always guessing the measured median gives 15%), and it binds too strongly in 21. That misses our mark of 10%.", "A harder search from other starts, begun on another potential, was made for 24 random cases of this sort. It changed none of 31 barriers by over 0.03 eV, and 2 more had a value in only one of the searches. Rearranged structures are only met by chance, and it met one over 0.1 eV below the usual search's lowest in 1 of those cases. In one its lowest site was 1.6 eV (20%) higher.", "In 15 random cases on flat metals, two more layers with a finer k-mesh and more vacuum changed barriers by a mean of 0.01 eV (2% of their mean size) and at most 0.03 eV, and adsorption energies by a mean of 0.04 eV (1% or less of their mean size) and at most 0.14 eV. In 1 case the larger cell gave no barrier. In one more the two cells' lowest sites were unlike structures, 2.8 eV apart.", "In 11 random cases on flat metals, a wider cell changed barriers by a mean of 0.01 eV (3% of their mean size) and at most 0.07 eV, and adsorption energies by a mean of 0.04 eV (1% of their mean size) and at most 0.11 eV. In one more the two cells' lowest sites were unlike structures, 1.1 eV apart."], "meanings": "An adsorption energy is from the clean slab and the free atom, and is negative where the atom binds. A barrier for hopping is the highest saddle on the lowest route that was found from the adatom's lowest site to a copy of it, less that site's energy. A structure counts as rearranged, and not as a site, if an atom of the slab has left its place, or if the adatom lies over 2 Å below where it would touch the slab from above (by covalent radii).", "doubts": ["Some of these results are doubtful; see the notes after them."], "energies_eV": {"barrier for hopping, in the easiest direction": {"PBEsol": 0.335, "r²SCAN+rVV10": 0.34, "RPBE": 0.285}, "adsorption energy": {"PBEsol": -7.866, "r²SCAN+rVV10": -7.53, "RPBE": -6.692}}, "agreement_between_methods": ["The barrier for hopping spans 0.055 eV among these 3 methods, or 17% of their mean size.", "The adsorption energy spans 1.174 eV among these 3 methods, or 16% of their mean size.", "They agree on the sign of each energy that more than one of them gives."], "rates_per_second": {"about": "At 25, 100, 250 and 400 °C, for crossing one copy of that saddle from the site that its barrier counts from, by transition-state theory with no tunnelling or recrossing. Every method takes PBEsol's prefactors, which treat the adatom alone, on a held slab, as a quantum harmonic oscillator. The prefactors haven't been checked against measurements, and an error of 0.1 eV in a barrier changes a rate 49-fold at 25 °C and 5.6-fold at 400 °C.", "hopping, in the easiest direction": {"prefactor": "2.5e12, 2.5e12, 2.5e12, 2.5e12 (from vibrations of 2.2, 2.2 and 4.2 THz at the site, and 2.0 and 4.1 THz across the saddle)", "PBEsol": "5.4e6, 7.4e7, 1.5e9, 7.6e9", "r²SCAN+rVV10": "4.4e6, 6.3e7, 1.3e9, 7.0e9", "RPBE": "3.8e7, 3.5e8, 4.4e9, 1.8e10", "fastest_over_slowest": "8.5, 5.5, 3.4, 2.6"}}, "routes_in_PBEsol": {"barrier for hopping, in the easiest direction": "Routes of this height span the whole plane. On the corrected potential one of them has 1 move, of 3.2 Å, and advances by (-3.2, 0.0) Å."}, "sites_and_saddles_in_PBEsol": {"lowest site": {"place": "an fcc hollow (above no atom of the second layer)", "nearest_neighbours_A": "3 Zr at 2.59", "height_over_the_clean_slab's_outermost_atom_A": 1.78, "most_displaced_atom_of_the_slab": "Zr, by 0.08 Å", "adatom's_Hirshfeld_moment_muB": 0.0, "change_in_the_work_function_eV": 0.0, "atoms_around_the_adatom_A": "Pt 0.00 0.00 0.00; Zr -1.61 0.93 -1.80; Zr 0.01 -1.86 -1.80; Zr 1.62 0.93 -1.79; Zr -3.17 -1.83 -1.73; Zr 0.00 3.67 -1.73; Zr 3.18 -1.83 -1.73"}, "saddle of the hop": {"energy_over_the_lowest_site_eV": 0.335, "place": "an hcp hollow (above an atom of the second layer)", "nearest_neighbours_A": "1 Zr at 2.59, 2 Zr at 2.61", "height_over_the_clean_slab's_outermost_atom_A": 1.86, "most_displaced_atom_of_the_slab": "Zr, by 0.06 Å", "adatom's_Hirshfeld_moment_muB": 0.0, "change_in_the_work_function_eV": 0.02, "adatom's_rough_share_of_the_motion_along_the_path": 0.52, "atoms_around_the_adatom_A": "Pt 0.00 0.00 0.00; Zr 1.54 -0.90 -1.87; Zr -0.09 1.87 -1.81; Zr -1.67 -0.87 -1.81; Zr 3.12 1.89 -1.81; Zr -0.08 -3.66 -1.81"}}, "clean_surface": {"work_function_eV": {"PBEsol": 4.28, "r²SCAN+rVV10": 4.06, "RPBE": 4.03}, "top_layer's_d_band_centre_from_the_Fermi_level_eV": {"PBEsol": {"Zr": 1.35}}, "largest_Hirshfeld_moment_of_an_atom_muB": {"PBEsol": 0.0, "r²SCAN+rVV10": 1.06, "RPBE": 0.62}}, "free_atom": {"moment_muB": {"PBEsol": 2.0, "r²SCAN+rVV10": 2.0, "RPBE": 2.0}, "has_fractional_occupations_in": ["PBEsol"]}, "notes_on_the_results": {"doubts": ["For the lowest site, saddle of the hop and clean slab, the program warned in RPBE that it couldn't confirm the electronic state as the lowest.", "The clean slab is magnetic in r²SCAN+rVV10 (up to 1.06 μB on an atom) and RPBE (up to 0.62 μB on an atom), but not in PBEsol. That magnetism may be an error of the functional, which its values then carry."]}, "run_times": ["r²SCAN+rVV10 relaxation of a bulk metal in the DFT code (2 atoms): 15 s on 8 vCPUs (AMD EPYC).", "r²SCAN+rVV10 relaxation of a clean slab (64 atoms): 4,417 s on 16 vCPUs (AMD EPYC).", "PBEsol relaxation of a bulk metal in the DFT code (2 atoms): 10 s on 8 vCPUs (AMD EPYC).", "PBEsol relaxation of a clean slab, 2 runs (64 atoms): 70 to 541 s each on 16 vCPUs (AMD EPYC).", "search for sites and paths on the learned potential PET-MAD-S v1.6.0 (65 atoms): 269 s on 8 vCPUs (Intel Xeon).", "PBEsol single points that steer the search in the DFT code, 4 runs (65 atoms): 9 to 19 s each on one H100.", "search for sites and paths on the learned potential PET-OMAD-S v1.0.0, corrected to the DFT points so far, 3 runs (65 atoms): 72 to 142 s each on 8 vCPUs (AMD EPYC, Intel Xeon).", "PBEsol points that settle a minimum, and its search for lower states, in the DFT code, 2 runs (65 atoms): 29 to 38 s each on one H100.", "PBEsol points that settle a saddle, and its search for lower states, in the DFT code (65 atoms): 43 s on one H100.", "PBEsol single point of a clean slab, with the search for lower states, in the DFT code (64 atoms): 431 s on 16 vCPUs (AMD EPYC).", "PBEsol states of a free atom in the DFT code (1 atoms): 16 s on 8 vCPUs (AMD EPYC).", "PBEsol single points for the adatom's vibrations in the DFT code, 2 runs (65 atoms): 20 to 21 s each on one H100.", "r²SCAN+rVV10 single point of a clean slab, with the search for lower states, in the DFT code (64 atoms): 46 s on one H100.", "r²SCAN+rVV10 states of a free atom in the DFT code (1 atoms): 323 s on 8 vCPUs (AMD EPYC).", "r²SCAN+rVV10 points that settle a minimum, and its search for lower states, in the DFT code (65 atoms): 111 s on one H100.", "r²SCAN+rVV10 points that settle a saddle, and its search for lower states, in the DFT code (65 atoms): 152 s on one H100.", "RPBE relaxation of a bulk metal in the DFT code (2 atoms): 9 s on 8 vCPUs (AMD EPYC).", "RPBE relaxation of a clean slab, 2 runs (64 atoms): 153 to 916 s each on 16 vCPUs (Intel Xeon).", "RPBE single point of a clean slab, with the search for lower states, in the DFT code (64 atoms): 1,692 s on 16 vCPUs (Intel Xeon).", "RPBE states of a free atom in the DFT code (1 atoms): 24 s on 8 vCPUs (AMD EPYC).", "RPBE points that settle a minimum, and its search for lower states, in the DFT code (65 atoms): 48 s on one H100.", "RPBE points that settle a saddle, and its search for lower states, in the DFT code (65 atoms): 84 s on one H100."]}